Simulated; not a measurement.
{"title": "Zr dissolved in Mo₂C", "series": ["Guests in Mo₂C, on the Mo site", "Zr in conducting carbides, on a metal's site"], "method": "Plane-wave PAW DFT in our DFT code, in a neutral periodic cell of the ideal crystal, of fixed size, at 0 K, with no zero-point energy or spin–orbit coupling. The learned potential PET-OMat-S 1.0 proposed starting structures, and gives none of the values. r²SCAN relaxed them with quicker settings: a 2×2×2 k-mesh, a smearing of 0.2 eV, coarser grids, larger cores for a host's late metals, and plane waves that fade out around 390 eV. r²SCAN's energies are single points at those structures, on a 6×6×5 mesh (interpolated from a coarser one) with that cutoff at 450 eV and a search for lower electronic and magnetic states, and are extrapolated from a smearing of 0.1 eV to none. PBEsol, RPBE and optB86b-vdW gave single points on the coarse mesh, with spin only where r²SCAN has moments and with those structures stretched to each one's own lattice, and take r²SCAN's correction for the mesh.", "definitions": "A solution energy is that of putting one guest atom in the crystal, and is positive where that costs energy. The guest comes from hexagonal close-packed Zr. A removed host atom goes to a reservoir at either of two limits. Each is where the host meets that pure element (body-centred cubic Mo; diamond) or, if that comes first, where the other element's vacancies cost nothing. Each method has its own limits, which are named as in r²SCAN. These are outer bounds, which ignore antisites, the host's other compounds and any that the guest would form. A relaxation volume is by how much the defect would swell the crystal at a fixed shape (which the bulk modulus also assumes), from the cell's pressure. The strain energy is roughly what that swelling would take off the solution energy, and hasn't been taken off. A route's highest saddle includes the making of any vacancy, and so is its activation energy in equilibrium, along its easiest direction. Routes and sites that aren't listed aren't compared, and may be lower.", "known_errors": "These solution energies haven't been checked against measurements. In compounds, activation energies were on average 51% off the measured ones, and 9 of 10 were too high. That misses our mark for the values. In tests, a final mesh 1.6 times as dense moved 9 solution energies by 0.03 eV on average (0.9% of their size, and 0.06 eV at most). Cells of twice the size moved 15 solution energies by 0.05 eV on average (1.4% of their size, and 0.19 eV at most). VASP in our DFT code's place moved 9 solution energies by 0.01 eV on average (0.3% of their size, and 0.03 eV at most).", "host": {"name": "Mo₂C", "structure": "anti-α-PbO₂ type", "space_group": "Pbcn (60)", "r²SCAN lattice constants, Å": [4.725, 6.052, 5.209], "r²SCAN bulk modulus, GPa": 308, "supercell": "144 sites, at least 12.05 Å from their images", "formation energy, eV per atom": {"r²SCAN": -0.17, "PBEsol": -0.2, "RPBE": -0.18, "optB86b-vdW": -0.19}, "r²SCAN mean Bader charges, e": {"Mo": 0.8, "C": -1.61}, "r²SCAN chemical potentials, in eV from the pure elements'": {"Mo-rich": {"Mo": 0.0, "C": -0.51}, "C-rich": {"Mo": -0.25, "C": 0.0}}}, "sites": {"on the Mo site": {"solution energy, eV": {"against pure Mo": {"r²SCAN": -0.94, "PBEsol": -0.78, "RPBE": -0.79, "optB86b-vdW": -0.85}, "Mo-rich": {"r²SCAN": -0.94, "PBEsol": -0.78, "RPBE": -0.79, "optB86b-vdW": -0.85}, "C-rich": {"r²SCAN": -1.2, "PBEsol": -1.09, "RPBE": -1.06, "optB86b-vdW": -1.13}}, "agreement": "r²SCAN, PBEsol, RPBE and optB86b-vdW put its value against pure Mo from -0.94 to -0.78 eV, a spread of 17% of r²SCAN's value.", "in r²SCAN": {"guest's nearest atoms' distances, Å": {"C": [2.2, 2.21, 2.22]}, "guest's Bader charge, e": 1.61, "guest's Bader volume, Å³": 12.1, "guest's moment, μB": 0.0, "relaxation volume, Å³": 5.2, "those distances in the perfect crystal, Å": {"C": [2.1, 2.1, 2.13]}, "guest's distance from the site, Å": 0.05, "largest move of a host atom, Å": 0.12, "strain energy of the fixed cell, eV": 0.01, "atoms around the guest (x y z from it, Å)": "C -1.30 -0.01 1.78; C -1.30 1.53 -0.92; C 1.18 -1.63 -0.95; Mo 2.32 1.51 0.84; Mo 2.31 -0.03 -1.81; Mo 2.36 -1.60 0.80; Mo -2.47 1.49 0.84; Mo -2.44 -1.55 0.84; Mo -0.06 1.48 2.63; Mo -0.09 1.50 -2.64; Mo -0.12 3.06 0.00; Mo -2.49 0.03 -1.80; Mo -0.12 -1.58 2.63; Mo -0.06 -3.07 -0.02; Mo -0.08 -1.58 -2.64"}}}, "compared": {"Mo-rich": {"each route's highest saddle over the guest on its lowest site, eV": {"by Mo vacancies": {"r²SCAN": 5.07, "PBEsol": 5.6, "RPBE": 5.0, "optB86b-vdW": 5.31}}}, "C-rich": {"each route's highest saddle over the guest on its lowest site, eV": {"by Mo vacancies": {"r²SCAN": 4.81, "PBEsol": 5.3, "RPBE": 4.73, "optB86b-vdW": 5.03}}}}, "run_times": ["r²SCAN relaxation of the perfect supercell, in our DFT code (144 atoms): 133 s on 16 vCPUs (AMD EPYC).", "r²SCAN single points at the full cutoff, on the fine mesh with a search for lower electronic states, and on the coarse mesh, in our DFT code (144 atoms): 696 s on 32 vCPUs (AMD EPYC).", "single points in PBEsol, RPBE, optB86b-vdW, in our DFT code (144 atoms): 395 s on 8 vCPUs (AMD EPYC).", "relaxations of a reference crystal or molecule in each functional, in our DFT code, 8 runs (1 to 12 atoms): 5 to 66 s each on 8 vCPUs (AMD EPYC, Intel Xeon).", "a search for single sites' forms with the learned potential PET-OMat-S 1.0, which only proposes structures (144 atoms): 71 s on 4 vCPUs (AMD EPYC).", "r²SCAN relaxations of one site, in our DFT code (144 atoms): 155 s on 8 vCPUs (AMD EPYC 9755).", "r²SCAN single points at the full cutoff, on the fine mesh with a search for lower electronic states, and on the coarse mesh, in our DFT code (144 atoms): 42 s on one H100.", "single points in PBEsol, RPBE, optB86b-vdW, in our DFT code (144 atoms): 18 s on one H100."]}